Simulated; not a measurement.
{"formula": "LaPdAuSn", "space_group": "P-3m1", "property": "optical response and colour of a metal", "method": {"name": "r²SCAN", "program": "dft", "known_error": "In our tests on 21 metals, its reflectance near 633 nm missed the measured one by 4 percentage points in the median, but by 19 to 28 in copper, TiN and AuAl₂, and in an earlier test by 38 in VN."}, "notes": ["The spectrum is that of independent particles, without local fields or spin–orbit coupling. The free electrons' damping isn't calculated, but taken as 0.1 eV. The transitions between bands are smeared by 0.1 eV, and their lifetimes, which would smooth peaks and dips, are left out.", "A reflectance is a flat surface's at normal incidence, and the colour is that of its mirror reflection in daylight. They and ε are means over polarisations. The film is free-standing and has that mean ε, and the sunlight is AM1.5G. The sphere is far smaller than the wavelength, and a value for a range is a mean over photon energy. The dip is the lowest clear local minimum from 390 to 750 nm, and its place is only rough.", "r²SCAN puts the filled d bands of Au too high, so any transitions from them begin too low, in a true metal by some tenths of an eV. r²SCAN misplaces the f levels of La, so the transitions from or to them are unreliable.", "The lowest plasmon is taken as the first energy at which ε₁ rises through zero with an ε₂ under 2, or under 5 if that zero is sharp. The strongest peak of energy loss can lie far higher. Over 8 eV ε₁ often grazes zero, so the plasmon can be many eV wide, and another zero could have counted. Its energy hasn't been tested against measurement."], "values": {"unscreened_plasma_energy_of_free_electrons_eV": 4.39, "least_unscreened_plasma_energy_over_polarisations_eV": 3.14, "polarisation_of_plasmon_and_onset": "across c", "lowest_plasmon_eV": 12.18, "interband_onset_eV": null, "reflectance_percent": {"450 nm": 43, "550 nm": 42, "633 nm": 39, "650 nm": 38}, "permittivity_at_633_nm": {"ε1": 3.1, "ε2": 10}, "dip_in_reflectance": {"wavelength_nm": 680, "reflectance_percent": 38}, "interband_ε2": {"0.5 eV": 86, "0.75 eV": 35, "1 eV": 16, "1.25 eV": 8.9, "1.5 eV": 7.9, "2 eV": 11, "3 eV": 11, "5 eV": 8.7}, "colour_CIELAB": {"L*": 71, "a*": -2, "b*": -2, "C*": 2}, "sunlight_absorbed_by_an_opaque_piece_percent": 44, "daylight_through_a_10_nm_film_percent": 36, "width_of_hyperbolic_range_eV": 0.0, "absorption_of_a_small_sphere_in_water_um2_per_um3": {"400 to 700 nm": 18, "700 to 1350 nm": 10}, "mean_interband_ε2_from_800_to_2500_nm": 25}, "structure": {"cell": {"a": 4.715, "c": 9.632}, "sites": [["La", "2d", "1/3", "2/3", 0.2457], ["Pd", "2d", "1/3", "2/3", 0.9318], ["Au", "2d", "1/3", "2/3", 0.606], ["Sn", "1a", 0, 0, 0], ["Sn", "1b", 0, 0, 0.5]], "relaxed_in": "r²SCAN", "starting_structure": "a calculated one from the Open Quantum Materials Database"}, "ground_state": {"method": "r²SCAN", "program": "dft", "energy_above_hull_meV_per_atom": 51, "magnetic_order": "none"}, "notes_on_the_results": {"notes": ["The free electrons' plasma energy is 4.39 eV (4.9 across c and 3.1 along c). The plasmon is given for light polarised across c, where the crystal conducts best. That polarisation's ε₁ first rises through zero at 1.81 eV, but with an ε₂ of 8.5 that is too damped to count as a plasmon. The lowest zero that is sharp, or has little loss, is the plasmon at 12.18 eV.", "Up to 8 eV, the mean ε₂ of the transitions between bands has a local peak of 12 at 2.4 eV. For light polarised across c, the ε₂ of the transitions between bands is already over 1 at 0.3 eV, the lowest energy that is looked at, so no onset is given. A clear window, in which it stays under 1 just above the plasmon, is looked for only where the plasmon lies under 5 eV.", "Between 0.5 and 5 eV, a small sphere of it in water absorbs with its most prominent peak at 1.66 eV, where its cross-section for each volume is 22 μm² per μm³ and ε is −3.8 + 6.9i for the polarisation that absorbs most. By 5 eV that cross-section has risen further, to 52. The sphere's plasmon needs ε₁ near −3.5 and a small ε₂.", "From 4.72 eV to 6.10 eV, ε₁ is negative for one polarisation and positive for another, and that is the widest of several such stretches. But to count as hyperbolic it has to be larger in size than ε₂ in both, and no such range is 0.05 eV wide. Within that stretch it comes nearest at 5.44 eV, where ε is −2.6 + 8.3i across c and 1.3 + 6.3i along c."]}, "run_times": {"this_property": ["r²SCAN single point with independent-particle optics (8 atoms, 405 k-points, 150 bands, k·p interpolation between the k-points): 1.9 min on 4 vCPUs (AMD EPYC)."]}}